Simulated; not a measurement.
{"material": "amorphous Si oxynitride with 21% N", "nominal_atomic_percent": {"N": 13.53, "O": 50.89, "Si": 35.59}, "how_its_cells_were_made": "The learned potential PET-MAD-S 1.6 cooled 6 melts of about 103 atoms (starting temperature 4000 to 4400 K) at 88 to 96 K/ps, with its pressure corrected to DFT's, to 45% of their starting temperature, and then to 300 K in a few ps. VASP, in r²SCAN+rVV10 without spin, then relaxed each glass's atoms and volume at 0 K. Springs kept the hot anions from pairing. So fast a quench leaves more disorder than a real glass has, and the composition may really crystallise or unmix.", "cell": "Number 6 of 6. One cell's values scatter about the glass's.", "atoms_in_the_cell": {"N": 14, "O": 53, "Si": 37}, "structure": {"method": "A learned potential's quench, last relaxed in r²SCAN+rVV10 by our DFT code.", "cubic_cell_side_angstrom": 11.385, "positions_angstrom": {"N": [[8.51, 10.26, 3.9], [9.0, 8.4, 1.88], [11.0, 6.85, 3.24], [10.33, 3.41, 10.81], [4.65, 1.95, 3.82], [8.82, 4.63, 9.27], [7.41, 7.05, 0.05], [6.31, 0.39, 4.61], [8.51, 0.28, 6.36], [2.91, 3.8, 4.97], [3.55, 6.37, 6.05], [0.11, 5.85, 9.49], [9.03, 1.87, 8.68], [10.92, 10.59, 5.43]], "O": [[2.45, 2.91, 1.92], [8.38, 8.29, 7.63], [10.3, 4.21, 3.43], [5.7, 4.67, 6.06], [3.33, 4.99, 0.71], [0.42, 8.21, 1.07], [6.76, 9.55, 6.0], [7.46, 5.99, 2.63], [5.05, 4.51, 3.1], [9.77, 1.79, 4.63], [6.66, 0.35, 8.32], [3.96, 10.57, 3.78], [5.66, 6.7, 4.36], [9.44, 2.28, 2.01], [10.99, 8.79, 7.43], [6.13, 9.19, 8.57], [1.73, 4.82, 7.35], [8.3, 4.55, 6.42], [11.06, 1.27, 6.89], [9.67, 5.85, 1.25], [4.14, 10.86, 8.58], [6.94, 1.69, 2.2], [4.96, 6.38, 10.55], [6.88, 2.47, 7.04], [1.6, 3.53, 10.91], [4.5, 11.15, 1.24], [10.58, 3.73, 7.49], [7.98, 2.18, 11.2], [0.38, 2.02, 3.16], [5.18, 6.81, 1.73], [1.42, 8.36, 5.47], [1.17, 5.83, 5.07], [9.68, 8.21, 5.31], [3.9, 0.25, 6.11], [3.73, 9.0, 6.73], [11.03, 9.41, 3.22], [5.11, 8.73, 0.07], [2.71, 9.4, 1.67], [0.61, 1.43, 0.56], [0.73, 4.9, 1.62], [2.17, 0.36, 2.42], [6.67, 9.87, 1.78], [8.7, 11.28, 1.29], [7.13, 3.08, 4.49], [1.73, 10.47, 7.18], [6.08, 7.15, 6.9], [2.16, 7.33, 2.97], [2.8, 5.59, 9.53], [2.61, 7.32, 0.15], [6.03, 10.94, 10.61], [9.96, 6.29, 7.17], [0.37, 1.87, 9.24], [1.85, 7.37, 7.89]], "Si": [[5.26, 6.24, 5.86], [8.23, 9.95, 2.18], [2.74, 7.73, 6.61], [6.39, 1.85, 3.71], [1.51, 5.88, 8.6], [7.5, 10.78, 5.23], [6.82, 8.53, 7.27], [5.81, 7.25, 0.24], [10.32, 4.97, 10.09], [10.28, 2.59, 3.34], [2.38, 5.05, 5.88], [9.37, 4.84, 7.59], [4.03, 3.51, 3.88], [0.39, 2.5, 10.74], [3.43, 6.09, 10.89], [8.27, 6.82, 1.4], [7.0, 3.7, 6.0], [5.85, 5.98, 2.93], [1.39, 1.65, 1.99], [9.98, 9.56, 4.44], [9.74, 7.86, 6.92], [5.6, 10.16, 0.58], [8.83, 2.96, 10.03], [3.36, 10.7, 2.28], [2.01, 4.15, 0.96], [0.55, 9.66, 6.43], [8.26, 1.48, 1.28], [1.99, 8.01, 1.45], [1.05, 7.09, 4.13], [3.38, 10.54, 7.18], [5.71, 10.67, 9.05], [10.65, 8.19, 2.2], [7.79, 1.24, 7.62], [10.65, 2.22, 8.09], [10.08, 0.66, 5.77], [4.59, 0.4, 4.65], [10.75, 5.38, 2.41]]}}, "density": {"method": "The volume that VASP's r²SCAN+rVV10 gave after the learned potential's quench.", "known_error": "It was 4% from the measured density (root mean square) in 45 oxide glasses and dense films.", "g_per_cm3": 2.34}, "thermal_conductivity": {"method": "Calculated by the harmonic theory of Allen and Feldman, in r²SCAN+rVV10 without spin, by our plane-wave PAW DFT code. That relaxed the cell's atoms again at its volume, to 0.003 eV/Å, and found its force constants by perturbation theory, at 500 eV and Γ. They were interpolated to 4×4×4 wavevectors, with the long-ranged forces of the Born charges. A mode's diffusivity sums its couplings to the others by the heat flux, and we gave that sum's delta function a Gaussian's standard deviation of 1.5 meV, which is four spacings of the lower half of the modes. The modes have Bose–Einstein statistics, and the structure is frozen at every temperature. Anharmonicity, the long free paths of sound waves, any electrons' heat and a film's interfaces are left out.", "known_error": "It usually reads low, and it failed its check on films. For about 55 bulk oxide glasses at room temperature, it gave a median 0.8 of the measured value, and 0.65 to 1.1 for eight in ten. About a quarter of those were measured as diffusivities, which we multiplied by our own heat capacities. For 19 oxide and nitride films the median was 0.8 too, but that range was 0.5 to 1.6, and it predicted the changes between one laboratory's films no better than assuming none. In–Zn and In–Ga–Zn oxides read 0.45 to 0.75, and no oxide of Hf or Zr could be checked. Other temperatures are nearly unchecked, and the cold values can be much lower still, as Si₃N₄'s was at 100 K.", "cautions": ["Some of these results are doubtful; see the notes after them."], "at_300_k_w_per_m_k": 0.924, "along_x_y_and_z_at_300_k_w_per_m_k": [0.971, 0.96, 0.841], "by_temperature_w_per_m_k": {"100 K": 0.425, "150 K": 0.614, "200 K": 0.749, "250 K": 0.849, "300 K": 0.924, "400 K": 1.03, "500 K": 1.09, "600 K": 1.13}, "notes_on_the_results": {"cautions": ["In this cell, halving or doubling the Gaussian changes the value at 100 K by 11%."]}}, "dielectric_response": {"method": "Perturbation theory in r²SCAN+rVV10 by our DFT code, on a shifted 2×2×2 mesh, with the ions' part from the harmonic modes at Γ. One soft mode can dominate that part in a cell.", "known_error": "These weren't themselves checked against measurements. In 356 oxide cells both constants were a median 2% above those of a method in VASP, whose static constant erred by about 25% against measured oxides. That one was 1.6 to 1.8 times too high for five of nine films with much La or Zr, and only 0.4 to 0.6 of the four highest measured constants, those of Nb₂O₅, SrTa₂O₆, LaLuO₃ and a bismuth borate.", "electronic_dielectric_constant": 2.45, "static_dielectric_constant": 5.62, "mean_born_charges_e": {"N": -1.96, "O": -1.68, "Si": 3.16}}, "run_times": ["r²SCAN+rVV10 relaxation, perturbation theory with a field and Allen–Feldman sums in our DFT code (104 atoms): 490 s on 16 vCPUs (AMD EPYC)."]}